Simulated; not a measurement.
{"what": "The least recoil energy that knocks H off a surface, as in sputtering and in the ion step of plasma atomic layer etching", "surface": "Si(111), with one H on each top Si atom, then modified (added HCl: 4 in the cell, or 3.5 per nm²)", "kick": "It's given to the H atom, along the outward normal.", "series": "Other records change the material, its ending, the modifier, its coverage, the kicked atoms or the angle.", "method": "Born–Oppenheimer molecular dynamics in plane-wave PAW DFT, with r²SCAN in VASP, a cutoff of 400 eV and no dipole correction. It has a shifted 2×2 mesh, Gaussian smearing of 0.08 eV, whose free energy it follows, and the PAW files Cl, H and Si.", "search": "The kicked atoms are given one common velocity, and the rest start still, at 0 K. Velocity Verlet moves them on VASP's forces, with no thermostat and a time step that keeps each move under about 0.1 Å. As bonds stretch, the electrons are solved again from spin-polarised starts, and a lower state is taken. A trial near the threshold then goes back to about where that state became the lower. The energy that it still gains is added to the outward motion of the kicked atoms and their ligands. A trial ends once the leading atom has turned back, or has come clear, with whatever it carries, by 2.5 Å more than the covalent radii's sum and at least 4 Å, or by 0.8 Å less once it's over the whole slab and pulled by under 0.2 eV/Å. One that does neither in 1.6 ps or 700 steps, or that nears the slab's next image, counts as not leaving. One that is clear counts as leaving if it has energy to spare. That is its kinetic energy along the normal, less the binding that remains and the numerical drift of the total energy, of which a hot molecule, or one with atoms that weren't kicked, is charged only its rise's share. The binding comes from the slab and the fragment calculated apart, each neutral and as it stands. Kicks are tried until one that takes it off and one that doesn't lie within 6%. That assumes that a stronger kick never does less, which can fail where the atom runs into others or can take them with it. Where that seemed likely, a weaker kick was tried too.", "limits": "This is one site and one direction, and counts only the first flight. What leaves is taken to be neutral, and the electrons stay in their lowest state that was found. Their total spin is free to change, which a real flight may be too quick for, and would then cost more. There are no vibrations, which would spread the threshold, and no spin–orbit coupling, which would lower it for a heavy open-shell atom. It isn't the ion energy at which sputtering begins, since an ion passes on only part of its energy, and that has to be turned outwards.", "check_against_measurements": "Three thresholds in r²SCAN were checked against electron-beam damage. A threshold's largest part is the energy to free an atom, which was checked by 24 elements' cohesive energies, without zero-point or spin–orbit terms. In r²SCAN those are a mean of 0.36 eV (6%) off, and the differences between elements 0.51 eV (25%), of which 94% have the right sign. The three thresholds meet the marks that were set beforehand, but those differences miss theirs, of 20%, so a comparison between elemental solids is rough. Its bonds to other elements weren't checked.", "slab": "Cl₄H₂₂Si₅₄, over 115 Å². The slab was cut from the bulk crystal, with 3 bilayers and an H-capped back. The lowest bilayer and its H are held. The modified layer is the lowest, in r²SCAN+rVV10 in our DFT code, of those that learned potentials proposed after 6,806 trial structures. A plasma leaves a layer that is less ordered, and often thicker. Its lattice is r²SCAN+rVV10's, from our DFT code. Its free atoms were relaxed in r²SCAN in VASP, to a largest force of 0.04 eV/Å.", "threshold_in_r²SCAN": {"eV": 4.24, "between_eV": [4.235, 4.468], "found": "where the spare energy vanishes, by interpolation", "the_H_leaves_just_above_it_as": "H", "ratio_to_the_frozen_removal_energy": 1.11}, "the_kicked_atoms": {"about": "In r²SCAN, before the kick. Bonds are judged by distance, up to 1.25 times the covalent radii's sum, but none is counted between a compound's cations, and only one for an H on a non-metal. Bader's charges scatter by about 0.1 e between like atoms, and divide a bond between the host's own atoms unreliably.", "kicked_mass_Da": 1.0, "depth_of_the_H_under_the_highest_atom_Å": 0.2, "bonds_to_the_rest_Å": {"H–Si": [1.48]}, "Bader_charges_e": {"the_kicked_H": -0.62, "mean_of_the_atoms_that_hold_it": {"Si": 1.97}}, "the_slab's_gap_on_these_k_points_eV": 1.58}, "frozen_removal_energy": {"about": "The energy to take the kicked atoms far away with every atom frozen, theirs and the slab's, as single points on the r²SCAN structure. The slab and the free atoms are each neutral, and each the lowest that a few starting spins led to. The other methods start from r²SCAN's electronic states, and only rVV10 has long-range dispersion. Nothing relaxes, so it's more than a desorption energy.", "eV": {"r²SCAN": 3.83, "r²SCAN+rVV10": 3.84, "PBEsol": 3.86, "RPBE": 3.69, "HSE06": 3.81}, "the_methods": "agree that it costs energy", "spread_eV": 0.16, "spread_%_of_r²SCAN's": 4.3, "moments_in_r²SCAN_μB": {"free H": 1, "the slab that is left": 1.0}}, "trials_in_r²SCAN": [{"kick_eV": 4.235, "outcome": "H comes clear, but would fall back", "after_fs": 47, "steps_calculated": 57, "highest_rise_Å": 2.88, "kinetic_energy_along_the_normal_eV": 0.01, "binding_that_remains_eV": 0.01, "spare_eV": 0.0, "gained_by_changes_of_spin_state_eV": 0.01, "drift_of_the_total_energy_%_of_the_kick": -0.1}, {"kick_eV": 4.468, "outcome": "H leaves", "after_fs": 20, "steps_calculated": 38, "highest_rise_Å": 2.78, "kinetic_energy_along_the_normal_eV": 0.24, "binding_that_remains_eV": 0.08, "spare_eV": 0.17, "gained_by_changes_of_spin_state_eV": 0.01, "drift_of_the_total_energy_%_of_the_kick": -0.1}, {"kick_eV": 5.656, "outcome": "H leaves", "after_fs": 12, "steps_calculated": 34, "highest_rise_Å": 2.76, "kinetic_energy_along_the_normal_eV": 1.58, "binding_that_remains_eV": 0.08, "spare_eV": 1.49, "gained_by_changes_of_spin_state_eV": 0.01, "drift_of_the_total_energy_%_of_the_kick": 0.0}], "the_slowest_flight_that_left": {"about": "In r²SCAN, after the kick of 4.468 eV. The rise, the kinetic energy and the pull are along the normal, for the centre of mass of the kicked atoms with any ligands that hung on them, less any that have broken away. Their moment is that within the PAW spheres, which hold only part of it.", "columns": ["fs", "rise_Å", "kinetic_energy_eV", "the_cell's_potential_energy_eV", "pull_back_eV_per_Å", "moment_μB"], "rows": [[1.88, 0.54, 3.81, 0.64, 2.23, 0.0], [4.04, 1.06, 2.43, 1.88, 2.77, 0.0], [6.77, 1.56, 1.19, 2.93, 1.8, 0.23], [10.32, 2.01, 0.61, 3.44, 0.88, 0.32], [16.21, 2.53, 0.3, 3.77, 0.33, 0.36]], "hardest_pull_eV_per_Å": 2.77, "at_a_rise_of_Å": 1.06, "as_H_comes_clear": {"angle_from_the_normal_deg": 49, "kinetic_energy_of_its_sideways_motion_eV": 0.31, "kinetic_energy_of_the_slab_eV": 0.05, "largest_move_of_an_atom_of_the_slab_Å": 0.09}}, "least_energy_of_a_particle_that_could_give_the_kick": {"about": "By the kinematics of one elastic head-on collision, from the r²SCAN threshold. They hold only for one direct hit from behind the atom, as by an electron that has crossed a thin foil, and aren't thresholds for a plasma's ions.", "an_ion_eV": {"He": 6.59, "Ne": 23.4, "Ar": 44.1, "Kr": 90.2, "Xe": 140.0}, "an_electron_keV": 1.95}, "tests_of_the_method": {"The frozen removal energy in r²SCAN on a Γ-centred 3×3 mesh": {"eV": 3.83, "difference_eV": 0.0, "difference_%": 0.0}}, "structure": {"about": "In Å, with atoms counted from 0.", "cell": [[11.531, 0.0, 0.0], [-5.766, 9.986, 0.0], [0.0, 0.0, 26.0]], "symbols": ["Si", "Si", "Si", "Si", "Si", "Si", "Si", "Si", "Si", "Si", "Si", "Si", "Si", "Si", "Si", "Si", "Si", "Si", "H", "H", "H", "H", "H", "H", "H", "H", "H", "Si", "Si", "Si", "Si", "Si", "Si", "Si", "Si", "Si", "Si", "Si", "Si", "Si", "Si", "Si", "Si", "Si", "Si", "Si", "Si", "Si", "Si", "Si", "Si", "Si", "Si", "Si", "Si", "Si", "Si", "Si", "Si", "Si", "Si", "Si", "Si", "H", "H", "Cl", "H", "H", "Cl", "Cl", "H", "Cl", "H", "H", "H", "H", "H", "H", "H", "H"], "positions": [[1.922, 7.767, 3.496], [5.766, 1.11, 3.496], [3.844, 4.438, 3.496], [5.766, 7.767, 3.496], [9.609, 1.11, 3.496], [7.687, 4.438, 3.496], [-1.922, 7.767, 3.496], [1.922, 1.11, 3.496], [0.0, 4.438, 3.496], [0.0, 6.658, 4.28], [3.844, 0.0, 4.28], [1.922, 3.329, 4.28], [3.844, 6.658, 4.28], [7.687, 0.0, 4.28], [5.766, 3.329, 4.28], [-3.844, 6.658, 4.28], [0.0, 0.0, 4.28], [-1.922, 3.329, 4.28], [1.922, 7.767, 2.0], [5.766, 1.11, 2.0], [3.844, 4.438, 2.0], [5.766, 7.767, 2.0], [9.609, 1.11, 2.0], [7.687, 4.438, 2.0], [-1.922, 7.767, 2.0], [1.922, 1.11, 2.0], [0.0, 4.438, 2.0], [3.828, 6.651, 6.627], [7.695, 0.006, 6.635], [5.754, 3.332, 6.634], [-3.845, 6.665, 6.634], [-5.766, 9.967, 6.612], [-1.919, 3.338, 6.619], [-0.007, 6.67, 6.625], [3.854, 0.008, 6.642], [1.928, 3.315, 6.638], [1.898, 5.537, 7.401], [0.012, 8.887, 7.435], [3.849, 2.216, 7.478], [5.757, 5.554, 7.409], [3.849, 8.867, 7.415], [7.69, 2.239, 7.393], [-1.919, 5.552, 7.408], [-3.839, 8.891, 7.42], [-0.005, 2.194, 7.361], [5.751, 5.561, 9.76], [3.898, 8.806, 9.76], [7.708, 2.336, 9.729], [-1.929, 5.589, 9.751], [-3.836, 8.88, 9.77], [-0.137, 5.002, 13.074], [1.87, 5.538, 9.746], [0.038, 8.887, 9.796], [3.884, 2.213, 9.87], [3.806, 4.477, 10.517], [1.959, 7.748, 10.534], [5.877, 1.133, 10.561], [7.673, 4.513, 10.532], [5.801, 7.743, 10.55], [6.353, 0.977, 12.862], [-0.056, 4.635, 10.756], [-1.918, 7.784, 10.508], [2.189, 0.931, 10.877], [-0.009, 2.137, 8.847], [9.76, 0.203, 10.274], [3.653, 4.691, 12.582], [7.676, 4.5, 12.022], [-1.973, 7.724, 11.995], [5.997, 2.652, 13.961], [8.366, 0.605, 13.026], [2.706, 0.584, 12.231], [5.382, -0.569, 13.779], [-0.159, 3.171, 10.565], [8.991, 1.782, 10.212], [1.964, 7.705, 12.02], [0.614, 3.926, 13.762], [0.918, 1.664, 11.059], [5.798, 7.737, 12.042], [0.425, 6.32, 13.445], [-1.558, 4.95, 13.501]], "held_atoms": [0, 1, 2, 3, 4, 5, 6, 7, 8, 9, 10, 11, 12, 13, 14, 15, 16, 17, 18, 19, 20, 21, 22, 23, 24, 25, 26], "kicked_atoms": [75], "direction_of_the_kick": [0, 0, 1], "moves_of_over_0.2_Å_by_the_end_of_the_trial_at_4.468_eV": {"H 75": [-0.73, 1.06, 2.78]}}, "run_times": ["r²SCAN relaxation in VASP (80 atoms): 433 s on 32 vCPUs (AMD EPYC).", "single point in VASP (r²SCAN), 7 runs (79 to 80 atoms): 114 to 462 s each on 32 vCPUs (AMD EPYC, Intel Xeon).", "single points of a free atom or molecule in VASP, in several spin states (r²SCAN) (1 atoms): 19 s on 16 vCPUs (Intel Xeon).", "a leg of a r²SCAN trajectory in VASP, 4 runs (80 atoms): 513 to 4,613 s each on 32 vCPUs (AMD EPYC, Intel Xeon).", "single points in VASP (r²SCAN, r²SCAN+rVV10, PBEsol, RPBE), 2 runs (79 to 80 atoms): 117 to 291 s each on 32 vCPUs (AMD EPYC, Intel Xeon).", "single points of a free atom or molecule in VASP, in several spin states (r²SCAN, r²SCAN+rVV10, PBEsol, RPBE) (1 atoms): 44 s on 16 vCPUs (Intel Xeon).", "r²SCAN single point in VASP, with Bader's charges by critic2 (80 atoms): 98 s on 32 vCPUs (Intel Xeon).", "single points in VASP (r²SCAN, HSE06), 2 runs (79 to 80 atoms): 904 to 1,906 s each on 32 vCPUs (Intel Xeon).", "single points of a free atom or molecule in VASP, in several spin states (r²SCAN, HSE06) (1 atoms): 64 s on 16 vCPUs (AMD EPYC)."]}